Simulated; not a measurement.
{"material": "amorphous La₂Ti₂O₇ on GaN", "family": "amorphous insulators on GaN and silicon carbide", "design": {"channel": "GaN", "host": "Ti", "guest": "La", "share": 0.5, "nitrogen": 0}, "what": "one cell of amorphous La₂Ti₂O₇", "formula": "La18Ti18O63", "method": "Quenched from the melt with the learned potential PET-MAD, which also gave the vibrations, and relaxed with its cell in r²SCAN (our DFT code). The gap with vibrations is from one snapshot, so its difference from the gap at rest is noisy. A gap is at Γ. It passes over one filled level for every 20 anions, and up to as many empty ones that are spread over fewer than ten atoms. The optical permittivity is from r²SCAN in VASP.", "check_against_measurements": {"summary": "Barriers for holes were compared with 18 photoemission values from three groups, mostly of simple oxides on GaN. A change of insulator within one group's values was 0.63 eV off, against 1.03 eV for predicting no change, but among the metal oxides alone it was hardly better than predicting no change. Barriers for electrons failed the same check (1.6 eV off, no better than no change), and oxynitrides, the interface's own dipole and the other properties are unchecked.", "properties": {"barrier for holes": {"bar": "missed, with an error in a change of 0.63 eV, where 0.5 was allowed and predicting no change gives 1.03", "least_change_taken_as_resolved": "0.65 eV"}}, "failed": {"barrier for electrons": "an error in a change of 1.63 eV, against a bar of 0.50 and 1.60 for predicting no change"}}, "known_limit": "Against 12 measured cases on GaN and SiC, ten of this method's conduction edges were within about 0.8 eV, as often high as low. MgO's was about 3 eV too low, and that of an oxide of Al and Ti 1.5 eV too high. So a change in the barrier for electrons between insulators was no better than predicting none.", "caveats": ["By our own rule, a cell is partly crystallised if its cations' strongest Bragg peak is over half a perfect crystal's. Glassy ones have 0.15 to 0.4 of it, and some lie between.", "The hybrid's gaps of these glasses can miss those of real films by about 2 eV either way. Silica's is 9.9 eV against a measured 8.9 (Afanas'ev and Stesmans, 2000), and MgO's barriers on GaN are 2.3 eV for holes and 0.1 for electrons, against a measured 1.2 and 2.8 (Supardan and colleagues, 2019)."], "quench_ps": 14.4, "partly_crystallised": false, "density_g_cm3": 4.953, "optical_permittivity_zz": 4.362, "gap_ev": {"r2scan": 3.833, "hse06": 5.015, "dielectric_dependent_pbe0": 5.583, "dielectric_dependent_pbe0_with_vibrations": 5.231}, "cations": {"La": {"anions_around": 7.333, "median_bond_angstrom": 2.523}, "Ti": {"anions_around": 5.167, "median_bond_angstrom": 1.89}}, "largest_force_left_ev_angstrom": 0.023, "structure_from_learned_potential": {"lattice_angstrom": [[11.309, 0.0, 0.0], [0.0, 11.309, 0.0], [0.0, 0.0, 11.309]], "sites_fractional": [["O", 0.9224, 0.66, 0.9565], ["Ti", 0.8894, 0.8195, 0.9418], ["O", 0.4517, 0.4213, 0.4702], ["O", 0.6456, 0.7288, 0.3268], ["Ti", 0.2538, 0.3113, 0.7518], ["Ti", 0.6439, 0.8178, 0.4761], ["O", 0.7517, 0.331, 0.616], ["Ti", 0.0039, 0.2828, 0.3015], ["O", 0.4831, 0.5836, 0.1978], ["O", 0.3815, 0.7118, 0.6786], ["La", 0.4675, 0.0039, 0.3335], ["O", 0.4722, 0.8164, 0.4768], ["O", 0.1703, 0.8233, 0.1541], ["O", 0.2029, 0.5524, 0.5647], ["O", 0.4007, 0.0301, 0.5392], ["La", 0.5056, 0.3447, 0.2919], ["La", 0.2598, 0.2295, 0.1486], ["La", 0.7686, 0.1897, 0.7752], ["O", 0.9452, 0.1809, 0.8893], ["La", 0.5476, 0.8319, 0.8707], ["O", 0.7761, 0.5304, 0.1201], ["O", 0.5851, 0.0557, 0.8188], ["Ti", 0.5455, 0.7387, 0.1942], ["La", 0.4005, 0.6158, 0.4639], ["O", 0.0907, 0.1491, 0.2855], ["O", 0.6098, 0.6113, 0.8197], ["O", 0.4014, 0.0632, 0.1215], ["O", 0.6567, 0.9678, 0.4455], ["O", 0.9539, 0.4288, 0.2199], ["Ti", 0.1096, 0.425, 0.5226], ["Ti", 0.3315, 0.6065, 0.7901], ["O", 0.0087, 0.6389, 0.1811], ["La", 0.7649, 0.1589, 0.4616], ["O", 0.8444, 0.0685, 0.626], ["O", 0.8441, 0.9989, 0.28], ["O", 0.176, 0.0359, 0.0496], ["O", 0.6471, 0.8125, 0.651], ["O", 0.8843, 0.878, 0.0873], ["O", 0.6178, 0.3242, 0.8585], ["Ti", 0.1069, 0.6889, 0.5054], ["Ti", 0.6791, 0.6557, 0.6881], ["La", 0.8654, 0.786, 0.2797], ["La", 0.2115, 0.1225, 0.4656], ["O", 0.0696, 0.2602, 0.0756], ["O", 0.0015, 0.8939, 0.8532], ["O", 0.6118, 0.9177, 0.1916], ["Ti", 0.2967, 0.9393, 0.1039], ["O", 0.7151, 0.3876, 0.3488], ["La", 0.9673, 0.0735, 0.1008], ["Ti", 0.4857, 0.0847, 0.6874], ["O", 0.6039, 0.7247, 0.0475], ["O", 0.3942, 0.8134, 0.2059], ["O", 0.7384, 0.0943, 0.0498], ["O", 0.3969, 0.2097, 0.7342], ["O", 0.1961, 0.6507, 0.8597], ["O", 0.0527, 0.8045, 0.3833], ["O", 0.6567, 0.3358, 0.1188], ["Ti", 0.344, 0.8794, 0.5952], ["La", 0.5838, 0.5088, 0.0015], ["O", 0.9528, 0.2882, 0.4492], ["O", 0.9523, 0.4309, 0.9548], ["O", 0.622, 0.5689, 0.5671], ["La", 0.8742, 0.8716, 0.6564], ["O", 0.1451, 0.3799, 0.3548], ["O", 0.3592, 0.4468, 0.7494], ["O", 0.225, 0.6386, 0.3062], ["O", 0.2553, 0.9655, 0.3254], ["La", 0.5439, 0.3741, 0.6556], ["Ti", 0.7818, 0.3719, 0.2062], ["O", 0.5936, 0.1666, 0.602], ["O", 0.8606, 0.2263, 0.2292], ["O", 0.3345, 0.8705, 0.9671], ["O", 0.0421, 0.734, 0.6363], ["O", 0.9939, 0.4371, 0.6267], ["Ti", 0.0506, 0.2929, 0.9231], ["O", 0.401, 0.936, 0.7422], ["La", 0.2765, 0.6516, 0.0773], ["O", 0.1961, 0.2966, 0.5989], ["Ti", 0.1985, 0.816, 0.3123], ["O", 0.1922, 0.1955, 0.8553], ["O", 0.8098, 0.777, 0.4813], ["O", 0.141, 0.4037, 0.8239], ["O", 0.2515, 0.7723, 0.4852], ["O", 0.7633, 0.8399, 0.8491], ["Ti", 0.7104, 0.0406, 0.1979], ["La", 0.195, 0.98, 0.8354], ["Ti", 0.9265, 0.5419, 0.0737], ["La", 0.0166, 0.5706, 0.7858], ["O", 0.8333, 0.6212, 0.6866], ["La", 0.5498, 0.1864, 0.9963], ["O", 0.6187, 0.1486, 0.2835], ["O", 0.1861, 0.4754, 0.1371], ["O", 0.4129, 0.6202, 0.928], ["O", 0.3554, 0.1974, 0.3358], ["O", 0.4257, 0.3272, 0.0876], ["La", 0.824, 0.4876, 0.5104], ["O", 0.0211, 0.5605, 0.4297], ["Ti", 0.107, 0.5253, 0.2639], ["O", 0.2008, 0.9572, 0.6231]]}, "structure_after_r2scan": {"lattice_angstrom": [[11.627, 0.112, -0.039], [0.112, 11.224, 0.174], [-0.039, 0.174, 11.231]], "sites_fractional": [["O", 0.9191, 0.6629, 0.9519], ["Ti", 0.8981, 0.8262, 0.9398], ["O", 0.4526, 0.4244, 0.4702], ["O", 0.6467, 0.7254, 0.3284], ["Ti", 0.2523, 0.3087, 0.7497], ["Ti", 0.6437, 0.8155, 0.4756], ["O", 0.748, 0.3214, 0.6215], ["Ti", 0.998, 0.2839, 0.3108], ["O", 0.4821, 0.5811, 0.2033], ["O", 0.3741, 0.7053, 0.6723], ["La", 0.4666, 0.0046, 0.3274], ["O", 0.4752, 0.8127, 0.4775], ["O", 0.1839, 0.816, 0.1481], ["O", 0.1971, 0.5528, 0.5653], ["O", 0.4012, 0.0295, 0.5338], ["La", 0.5058, 0.3501, 0.2905], ["La", 0.2587, 0.2343, 0.1458], ["La", 0.763, 0.1745, 0.7858], ["O", 0.9415, 0.1796, 0.8915], ["La", 0.5582, 0.8382, 0.8755], ["O", 0.778, 0.5296, 0.1146], ["O", 0.5773, 0.0553, 0.8249], ["Ti", 0.546, 0.737, 0.1989], ["La", 0.3947, 0.6158, 0.4642], ["O", 0.0871, 0.1518, 0.2901], ["O", 0.6212, 0.6283, 0.833], ["O", 0.3979, 0.0686, 0.117], ["O", 0.6533, 0.9667, 0.4414], ["O", 0.9531, 0.4269, 0.218], ["Ti", 0.1048, 0.4288, 0.5259], ["Ti", 0.3312, 0.6022, 0.7925], ["O", 0.0047, 0.6377, 0.1771], ["La", 0.758, 0.1621, 0.4656], ["O", 0.8356, 0.0647, 0.6291], ["O", 0.8403, 0.9944, 0.279], ["O", 0.1751, 0.0334, 0.047], ["O", 0.6523, 0.8104, 0.6519], ["O", 0.904, 0.8818, 0.0864], ["O", 0.6137, 0.3248, 0.8606], ["Ti", 0.107, 0.6909, 0.4988], ["Ti", 0.6834, 0.6525, 0.693], ["La", 0.8647, 0.7829, 0.2796], ["La", 0.2193, 0.1282, 0.4634], ["O", 0.0736, 0.2593, 0.0665], ["O", 0.0082, 0.8836, 0.8414], ["O", 0.6129, 0.9201, 0.1869], ["Ti", 0.2971, 0.9415, 0.1008], ["O", 0.7167, 0.39, 0.3516], ["La", 0.9673, 0.0799, 0.1063], ["Ti", 0.4821, 0.0813, 0.6872], ["O", 0.6031, 0.7246, 0.0526], ["O", 0.4015, 0.8143, 0.2085], ["O", 0.7376, 0.0998, 0.0491], ["O", 0.392, 0.2042, 0.7329], ["O", 0.2014, 0.6481, 0.8649], ["O", 0.0526, 0.8099, 0.3736], ["O", 0.6557, 0.3391, 0.123], ["Ti", 0.3479, 0.8771, 0.5928], ["La", 0.5868, 0.5099, 0.0026], ["O", 0.9416, 0.2876, 0.456], ["O", 0.9584, 0.4338, 0.9503], ["O", 0.6259, 0.56, 0.5797], ["La", 0.872, 0.8671, 0.6536], ["O", 0.1341, 0.3782, 0.362], ["O", 0.3576, 0.4426, 0.7495], ["O", 0.2183, 0.6359, 0.3106], ["O", 0.2556, 0.9697, 0.3123], ["La", 0.542, 0.369, 0.6578], ["Ti", 0.7801, 0.3744, 0.208], ["O", 0.5878, 0.1638, 0.6023], ["O", 0.8596, 0.2275, 0.2331], ["O", 0.338, 0.874, 0.9648], ["O", 0.0405, 0.7363, 0.6276], ["O", 0.9933, 0.4379, 0.6332], ["Ti", 0.0494, 0.2904, 0.9139], ["O", 0.4107, 0.9268, 0.7371], ["La", 0.2896, 0.6457, 0.0834], ["O", 0.1933, 0.2964, 0.598], ["Ti", 0.1975, 0.821, 0.3092], ["O", 0.1848, 0.1896, 0.8465], ["O", 0.8061, 0.7735, 0.4791], ["O", 0.1439, 0.4037, 0.822], ["O", 0.2497, 0.7776, 0.4792], ["O", 0.772, 0.8639, 0.8522], ["Ti", 0.7087, 0.0418, 0.1983], ["La", 0.1946, 0.9729, 0.8327], ["Ti", 0.926, 0.5399, 0.0697], ["La", 0.0237, 0.5777, 0.7868], ["O", 0.8352, 0.6225, 0.6921], ["La", 0.5461, 0.1892, 0.003], ["O", 0.6142, 0.1498, 0.2787], ["O", 0.1864, 0.4744, 0.1417], ["O", 0.4174, 0.6145, 0.9259], ["O", 0.3555, 0.2031, 0.3321], ["O", 0.4246, 0.3326, 0.0891], ["La", 0.8235, 0.4808, 0.5203], ["O", 0.0172, 0.5655, 0.4293], ["Ti", 0.1033, 0.5274, 0.2633], ["O", 0.2097, 0.9592, 0.6219]]}, "run_times": ["r²SCAN and HSE06 on the channel's crystal in our DFT code (4 atoms): 11 s on 16 vCPUs (Intel Xeon).", "melt, quench and vibrations of the glass with PET-MAD, 6 runs (99 atoms): 1,944 to 2,293 s each on 4 vCPUs (AMD EPYC).", "r²SCAN relaxation of the glass in our DFT code, 6 runs (99 atoms): 175 to 718 s each on 16 vCPUs (AMD EPYC, Intel Xeon).", "levels of the glass in our DFT code, once with HSE06 and twice with dielectric-dependent PBE0, 6 runs (99 atoms): 275 to 429 s each on 16 vCPUs (AMD EPYC, Intel Xeon).", "melt and quench of the insulator on the channel with PET-MAD, 10 runs (276 atoms): 981 to 1,899 s each on 16 vCPUs (AMD EPYC).", "r²SCAN relaxation of the stack in our DFT code, 10 runs (366 atoms): 310 to 1,060 s each on 16 vCPUs (AMD EPYC, Intel Xeon)."]}